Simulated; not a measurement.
{"formula": "MnBr2", "space_group": "P-3m1", "property": "magnetic ground state among collinear orders", "method": {"name": "r²SCAN+U+rVV10 (U = 1.7 eV on Mn)", "program": "dft", "known_error": "On oxides and halides with a U in our tests, it told rightly whether a magnet has a net moment or is an antiferromagnet in 158 of 184, missed measured ordered moments by 0.3 μB on average, and gave an order to 10 of 11 that really have none. Its competing phases and elements may have used one too. Put on one zero, their energies agreed within 0.13 meV per atom in nine of ten, but about one magnetic run in fifty ended in another state."}, "notes": ["The moments are spins alone, and a site's is that within a sphere whose radius is about 0.4 of its atom's shortest bond.", "In our tests on five chlorides and bromides, the gap in r²SCAN with a U was up to 1.5 eV too narrow."], "caution": "Some of these results are doubtful; see the notes after them.", "values": {"magnetic_order": "antiferromagnetic", "kind_of_order_is_decided_in_this_method": true, "net_moment_μB_per_formula_unit": 0.0, "site_moments_μB": {"Mn": [4.57, -4.57], "Br": [0.07, -0.07]}, "list_of_orders": [{"order": "the ground state's order (spins opposed in none of the Mn–Mn pairs at 3.86 Å, all at 6.25 Å and none at 6.69 Å)", "energy_meV_per_magnetic_atom": -1.0}, {"order": "parallel spins", "energy_meV_per_magnetic_atom": 0}, {"order": "spins opposed in 2/3 of the Mn–Mn pairs at 3.86 Å, all at 6.25 Å and 1/3 at 6.69 Å", "energy_meV_per_magnetic_atom": 1.2}, {"order": "spins opposed in 2/3 of the Mn–Mn pairs at 3.86 Å, none at 6.25 Å and 1/3 at 6.69 Å", "energy_meV_per_magnetic_atom": 1.3}]}, "structure": {"cell": {"a": 3.861, "c": 6.243}, "sites": [["Mn", "1a", 0, 0, 0], ["Br", "2d", "1/3", "2/3", 0.243]], "relaxed_in": "r²SCAN+U+rVV10 (U = 1.7 eV on Mn)", "starting_structure": "a calculated one from the Materials Project"}, "ground_state": {"method": "r²SCAN+U+rVV10", "program": "dft", "energy_above_hull_meV_per_atom": 0}, "notes_on_the_results": {"notes": ["By their coarse meshes of k-points, the list's energies can be several meV off.", "Spins are parallel out to 3.86 Å, and opposed in all of the Mn–Mn pairs at 6.24 Å and in none at 6.69 Å. The spins form alternating (001) layers, 6.2 Å apart.", "This is the lowest state found from six collinear starts. The list's distances and energies, per Mn, are from rougher runs with fewer k-points, on the structure relaxed from parallel spins. With the two compared states relaxed and with the full k-points, this state lies 1.0 meV per Mn below parallel spins. The list leaves out further states, from +1.8 up."]}}